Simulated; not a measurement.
{"formula": "Pd3Au2Zn", "space_group": "Cmmm", "property": "band gap", "method": {"name": "HSE06, without phonons or spin–orbit coupling", "program": "dft", "known_error": "In our tests HSE06 closed several narrow gaps, of up to 0.3 eV, and an optical one of 0.75 eV. A zero can also be false where the real crystal has a lower symmetry."}, "structure": {"cell": {"a": 4.274, "b": 12.841, "c": 6.795}, "sites": [["Pd", "4k", 0, 0, 0.2582], ["Pd", "8n", 0, 0.3267, 0.2743], ["Au", "2b", 0.5, 0, 0], ["Au", "2c", 0.5, 0, 0.5], ["Au", "4i", 0, 0.1672, 0], ["Zn", "4j", 0, 0.1608, 0.5]], "relaxed_in": "r²SCAN", "starting_structure": "a calculated one from the Alexandria database"}, "values": {"band_gap_eV": 0.0, "band_gap_with_spin_orbit_eV": null}, "ground_state": {"method": "r²SCAN", "program": "dft", "energy_above_hull_meV_per_atom": 10, "band_gap_eV": 0.0, "band_gap_with_spin_orbit_eV": 0.0, "magnetic_order": "none"}, "notes_on_the_results": {"notes": ["HSE06 with spin–orbit coupling wasn't run, since so plain a metal would have no gap with it either."]}, "run_times": {"this_property": ["HSE06 single point with band energies (12 atoms, 96 k-points, bands at 10 k-points): 58 s on 16 vCPUs (Intel Xeon)."]}}